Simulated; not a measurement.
{"formula": "BaZnGa2", "space_group": "R-3m", "property": "relaxed structure and formation energy", "method": {"name": "r²SCAN", "program": "dft", "known_error": "On alloys and other crystals with few anions or none in our tests, it missed measured formation enthalpies by 0.05 eV per atom and volumes by 1.5% on average. Its competing phases and elements may have used any of our builds. Put on one zero, their energies agreed within 0.13 meV per atom in nine of ten, but about one magnetic run in fifty ended in another state."}, "notes": ["A learned potential took the relaxation's first steps, and DFT finished it. No distortion of lower symmetry was looked for, except any that an order of spins or orbitals brings, so the crystal may be unstable against one.", "The hull is built from a list of measured and predicted phases of these elements, in the same method. Most of those were relaxed by a learned potential and then loosely by DFT, which in a few left the potential's cell as it was.", "The states at the Fermi level are averaged over about 0.1 eV.", "The formation energy is relative to bcc Ba, hcp Zn and α-Ga.", "Our list of phases has no other structure of this formula, so none was compared."], "structure": {"cell": {"a": 4.335, "c": 18.562}, "sites": [["Ba", "3a", 0, 0, 0], ["Zn", "3b", 0, 0, 0.5], ["Ga", "6c", 0, 0, 0.2078]], "relaxed_in": "r²SCAN", "before_relaxation": {"source": "a calculated one from the Alexandria database", "space_group": "R-3m", "cell": {"a": 4.391, "c": 18.693}, "sites": [["Ba", "3a", 0, 0, 0], ["Zn", "3b", 0, 0, 0.5], ["Ga", "6c", 0, 0, 0.2103]]}}, "values": {"formation_energy_eV_per_atom": -0.378, "energy_above_hull_meV_per_atom": 96, "cohesive_energy_eV_per_atom": 2.67, "band_gap_eV": 0.0, "states_at_fermi_level_per_eV_per_atom": 0.46, "unenhanced_sommerfeld_coefficient_mJ_per_K2_per_mol_of_atoms": 1.08, "density_g_per_cm3": 5.64, "volume_Å3_per_atom": 25.18, "magnetic_order": "none", "dimensions_of_bonding": 3, "is_polar": false, "nearest_neighbours_Å": {"Zn–Ga": 2.62, "Ba–Ga": 3.42}, "neighbours": {"Ba": "6 Ga at 3.42 Å", "Zn": "6 Ga at 2.62 Å", "Ga": "3 Zn at 2.62 Å, 3 Ga at 2.93 Å and 3 Ba at 3.42 Å"}, "shortest_distances_of_other_pairs_Å": {"Ba–Zn": 3.98}, "lowest_mixture_of_other_formulas": [{"formula": "BaGa2", "space_group": "P6/mmm", "share_of_atoms": 0.635, "formation_energy_eV_per_atom": -0.577, "structure_is_from": "the Materials Project"}, {"formula": "BaZn13", "space_group": "Fm-3c", "share_of_atoms": 0.269, "formation_energy_eV_per_atom": -0.216, "structure_is_from": "the Materials Project"}, {"formula": "BaGa4", "space_group": "I4/mmm", "share_of_atoms": 0.096, "formation_energy_eV_per_atom": -0.509, "structure_is_from": "the Materials Project"}], "energy_above_that_mixture_meV_per_atom": 96}, "notes_on_the_results": {"notes": ["No moments survive from a start with parallel spins."]}, "run_times": {"relaxation_and_ground_state": ["The learned potential PET-MAD, first guess at the structure, which DFT may not use (4 atoms): 11 s on 4 vCPUs (AMD EPYC).", "r²SCAN single point, 3 runs (4 atoms): from 6 s (108 k-points, spin-polarised) to 7 s (320 k-points, spin-polarised, light settings) on 4 vCPUs (AMD EPYC), summing to 19 s.", "r²SCAN relaxation (4 atoms, 392 k-points, 5 steps): 11 s on 4 vCPUs (AMD EPYC).", "r²SCAN relaxation (4 atoms, 2,560 k-points, 5 steps): 12 s on 16 vCPUs (AMD EPYC).", "r²SCAN single point with band energies (4 atoms, 500 k-points, bands at 282 k-points): 12 s on 4 vCPUs (AMD EPYC).", "Together these used 6.7 vCPU-minutes."]}}